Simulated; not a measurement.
{"material": "amorphous B₀.₇Ca₀.₃O₁.₃₅ on 4H-SiC", "family": "amorphous insulators on GaN and silicon carbide", "design": {"channel": "4H-SiC", "host": "B", "guest": "Ca", "share": 0.3, "nitrogen": 0}, "what": "one periodic stack of amorphous B₀.₇Ca₀.₃O₁.₃₅ and 4H-SiC(0001), with two interfaces", "formula": "Ca15B34C120H24O78Si120", "method": "Quenched from the melt with the learned potential PET-MAD, and partly relaxed in r²SCAN with the channel's inner planes held. The barriers use this stack's line-up, HSE06 edges for the channel, and dielectric-dependent PBE0 edges for the vibrating glass. The channel is two mirrored halves, whose backs are capped with hydrogen and face each other across a gap.", "check_against_measurements": {"summary": "Barriers for holes were compared with 18 photoemission values from three groups, mostly of simple oxides on GaN. A change of insulator within one group's values was 0.63 eV off, against 1.03 eV for predicting no change, but among the metal oxides alone it was hardly better than predicting no change. Barriers for electrons failed the same check (1.6 eV off, no better than no change), and oxynitrides, the interface's own dipole and the other properties are unchecked.", "properties": {"barrier for holes": {"bar": "missed, with an error in a change of 0.63 eV, where 0.5 was allowed and predicting no change gives 1.03", "least_change_taken_as_resolved": "0.65 eV"}}, "failed": {"barrier for electrons": "an error in a change of 1.63 eV, against a bar of 0.50 and 1.60 for predicting no change"}}, "known_limit": "Against 12 measured cases on GaN and SiC, ten of this method's conduction edges were within about 0.8 eV, as often high as low. MgO's was about 3 eV too low, and that of an oxide of Al and Ti 1.5 eV too high. So a change in the barrier for electrons between insulators was no better than predicting none.", "caveats": ["By our own rule, a cell is partly crystallised if its cations' strongest Bragg peak is over half a perfect crystal's. Glassy ones have 0.15 to 0.4 of it, and some lie between.", "The hybrid's gaps of these glasses can miss those of real films by about 2 eV either way. Silica's is 9.9 eV against a measured 8.9 (Afanas'ev and Stesmans, 2000), and MgO's barriers on GaN are 2.3 eV for holes and 0.1 for electrons, against a measured 1.2 and 2.8 (Supardan and colleagues, 2019)."], "quench_ps": 14.4, "partly_crystallised": false, "strongest_bragg_peak_of_the_cations": 0.168, "barriers_ev": {"electrons": 1.771, "holes": 3.38}, "r2scan_gap_at_one_k_point_ev": 3.098, "largest_force_left_ev_angstrom": 0.051, "structure_from_learned_potential": {"lattice_angstrom": [[9.228, 5.328, 0.0], [-9.228, 5.328, 0.0], [0.0, 0.0, 46.973]], "sites_fractional": [["Si", 0.9977, 0.4982, 0.5801], ["Si", 0.1647, 0.8338, 0.5832], ["Si", 0.009, 0.0095, 0.5848], ["Si", 0.165, 0.3401, 0.5821], ["Si", 0.3284, 0.6757, 0.5848], ["Si", 0.3386, 0.1769, 0.5831], ["Si", 0.5014, 0.5031, 0.5818], ["Si", 0.6669, 0.8352, 0.586], ["Si", 0.5017, 0.0056, 0.5854], ["Si", 0.6632, 0.3397, 0.5833], ["Si", 0.8354, 0.6726, 0.5843], ["Si", 0.8406, 0.1749, 0.5849], ["C", 0.1641, 0.6685, 0.5689], ["C", 0.3346, 0.005, 0.5714], ["C", 0.1716, 0.1753, 0.5701], ["C", 0.3343, 0.5084, 0.5712], ["C", 0.5006, 0.8383, 0.5716], ["C", 0.5009, 0.3378, 0.568], ["C", 0.6679, 0.6709, 0.5703], ["C", 0.8354, 0.004, 0.5722], ["C", 0.6694, 0.1722, 0.5722], ["C", 0.8319, 0.5036, 0.57], ["C", 0.0014, 0.839, 0.5703], ["C", 1.0, 0.3341, 0.5676], ["Si", 0.1666, 0.667, 0.5294], ["Si", 0.3338, 0.0009, 0.5304], ["Si", 0.1673, 0.1679, 0.5299], ["Si", 0.3334, 0.502, 0.5302], ["Si", 0.5003, 0.8343, 0.5308], ["Si", 0.5002, 0.3338, 0.529], ["Si", 0.6672, 0.6678, 0.5302], ["Si", 0.8335, 0.0006, 0.531], ["Si", 0.6673, 0.1674, 0.5307], ["Si", 0.8325, 0.5006, 0.5298], ["Si", 0.9999, 0.8343, 0.5302], ["Si", 0.9996, 0.3325, 0.5287], ["C", 0.1667, 0.5, 0.5165], ["C", 0.3333, 0.8333, 0.5165], ["C", 0.1667, 1.0, 0.5165], ["C", 0.3333, 0.3333, 0.5165], ["C", 0.5, 0.6667, 0.5165], ["C", 0.5, 0.1667, 0.5165], ["C", 0.6667, 0.5, 0.5165], ["C", 0.8333, 0.8333, 0.5165], ["C", 0.6667, 1.0, 0.5165], ["C", 0.8333, 0.3333, 0.5165], ["C", 0.0, 0.6667, 0.5165], ["C", 0.0, 0.1667, 0.5165], ["Si", 0.1667, 0.5, 0.4762], ["Si", 0.3333, 0.8333, 0.4762], ["Si", 0.1667, 1.0, 0.4762], ["Si", 0.3333, 0.3333, 0.4762], ["Si", 0.5, 0.6667, 0.4762], ["Si", 0.5, 0.1667, 0.4762], ["Si", 0.6667, 0.5, 0.4762], ["Si", 0.8333, 0.8333, 0.4762], ["Si", 0.6667, 1.0, 0.4762], ["Si", 0.8333, 0.3333, 0.4762], ["Si", 0.0, 0.6667, 0.4762], ["Si", 0.0, 0.1667, 0.4762], ["C", 0.1667, 0.6667, 0.4628], ["C", 0.3333, 0.0, 0.4628], ["C", 0.1667, 0.1667, 0.4628], ["C", 0.3333, 0.5, 0.4628], ["C", 0.5, 0.8333, 0.4628], ["C", 0.5, 0.3333, 0.4628], ["C", 0.6667, 0.6667, 0.4628], ["C", 0.8333, 0.0, 0.4628], ["C", 0.6667, 0.1667, 0.4628], ["C", 0.8333, 0.5, 0.4628], ["C", 0.0, 0.8333, 0.4628], ["C", 0.0, 0.3333, 0.4628], ["Si", 0.1667, 0.6667, 0.4226], ["Si", 0.3333, 0.0, 0.4226], ["Si", 0.1667, 0.1667, 0.4226], ["Si", 0.3333, 0.5, 0.4226], ["Si", 0.5, 0.8333, 0.4226], ["Si", 0.5, 0.3333, 0.4226], ["Si", 0.6667, 0.6667, 0.4226], ["Si", 0.8333, 0.0, 0.4226], ["Si", 0.6667, 0.1667, 0.4226], ["Si", 0.8333, 0.5, 0.4226], ["Si", 0.0, 0.8333, 0.4226], ["Si", 0.0, 0.3333, 0.4226], ["C", 1.0, 0.5, 0.4093], ["C", 0.1667, 0.8333, 0.4093], ["C", 0.0, 0.0, 0.4093], ["C", 0.1667, 0.3333, 0.4093], ["C", 0.3333, 0.6667, 0.4093], ["C", 0.3333, 0.1667, 0.4093], ["C", 0.5, 0.5, 0.4093], ["C", 0.6667, 0.8333, 0.4093], ["C", 0.5, 1.0, 0.4093], ["C", 0.6667, 0.3333, 0.4093], ["C", 0.8333, 0.6667, 0.4093], ["C", 0.8333, 0.1667, 0.4093], ["Si", 1.0, 0.5, 0.369], ["Si", 0.1667, 0.8333, 0.369], ["Si", 0.0, 0.0, 0.369], ["Si", 0.1667, 0.3333, 0.369], ["Si", 0.3333, 0.6667, 0.369], ["Si", 0.3333, 0.1667, 0.369], ["Si", 0.5, 0.5, 0.369], ["Si", 0.6667, 0.8333, 0.369], ["Si", 0.5, 1.0, 0.369], ["Si", 0.6667, 0.3333, 0.369], ["Si", 0.8333, 0.6667, 0.369], ["Si", 0.8333, 0.1667, 0.369], ["C", 0.1667, 0.6667, 0.3556], ["C", 0.3333, 0.0, 0.3556], ["C", 0.1667, 0.1667, 0.3556], ["C", 0.3333, 0.5, 0.3556], ["C", 0.5, 0.8333, 0.3556], ["C", 0.5, 0.3333, 0.3556], ["C", 0.6667, 0.6667, 0.3556], ["C", 0.8333, 0.0, 0.3556], ["C", 0.6667, 0.1667, 0.3556], ["C", 0.8333, 0.5, 0.3556], ["C", 0.0, 0.8333, 0.3556], ["C", 0.0, 0.3333, 0.3556], ["H", 0.1667, 0.6667, 0.3328], ["H", 0.3333, 0.0, 0.3328], ["H", 0.1667, 0.1667, 0.3328], ["H", 0.3333, 0.5, 0.3328], ["H", 0.5, 0.8333, 0.3328], ["H", 0.5, 0.3333, 0.3328], ["H", 0.6667, 0.6667, 0.3328], ["H", 0.8333, 0.0, 0.3328], ["H", 0.6667, 0.1667, 0.3328], ["H", 0.8333, 0.5, 0.3328], ["H", 0.0, 0.8333, 0.3328], ["H", 0.0, 0.3333, 0.3328], ["Si", 0.0016, 0.5043, 0.9997], ["Si", 0.161, 0.8249, 0.9992], ["Si", 0.0016, 0.0011, 0.0002], ["Si", 0.1706, 0.3362, 0.9995], ["Si", 0.3379, 0.6722, 0.001], ["Si", 0.3234, 0.1602, 0.9993], ["Si", 0.4904, 0.4955, 0.9998], ["Si", 0.6599, 0.8303, 0.0], ["Si", 0.5039, 0.0057, 0.0005], ["Si", 0.6673, 0.3383, 0.0013], ["Si", 0.8255, 0.659, 1.0], ["Si", 0.8269, 0.1658, 0.9995], ["C", 0.1685, 0.666, 0.0139], ["C", 0.3298, 0.9959, 0.0119], ["C", 0.1645, 0.1679, 0.0143], ["C", 0.3315, 0.5026, 0.0142], ["C", 0.5011, 0.8383, 0.0145], ["C", 0.4938, 0.3296, 0.0126], ["C", 0.6606, 0.6633, 0.0127], ["C", 0.8307, 0.9983, 0.0118], ["C", 0.6663, 0.1709, 0.0144], ["C", 0.8347, 0.5008, 0.0146], ["C", 0.9954, 0.8294, 0.0125], ["C", 0.9989, 0.3327, 0.0111], ["Si", 0.1671, 0.6667, 0.0537], ["Si", 0.3325, 0.999, 0.053], ["Si", 0.1666, 0.1672, 0.0538], ["Si", 0.333, 0.5004, 0.0539], ["Si", 0.5002, 0.8343, 0.0541], ["Si", 0.4983, 0.3324, 0.0533], ["Si", 0.6654, 0.6659, 0.0533], ["Si", 0.8328, 0.9997, 0.053], ["Si", 0.6667, 0.1676, 0.054], ["Si", 0.834, 0.5004, 0.054], ["Si", 0.9991, 0.8323, 0.0531], ["Si", 0.9998, 0.3332, 0.0528], ["C", 0.1667, 0.5, 0.0669], ["C", 0.3333, 0.8333, 0.0669], ["C", 0.1667, 1.0, 0.0669], ["C", 0.3333, 0.3333, 0.0669], ["C", 0.5, 0.6667, 0.0669], ["C", 0.5, 0.1667, 0.0669], ["C", 0.6667, 0.5, 0.0669], ["C", 0.8333, 0.8333, 0.0669], ["C", 0.6667, 1.0, 0.0669], ["C", 0.8333, 0.3333, 0.0669], ["C", 0.0, 0.6667, 0.0669], ["C", 0.0, 0.1667, 0.0669], ["Si", 0.1667, 0.5, 0.1072], ["Si", 0.3333, 0.8333, 0.1072], ["Si", 0.1667, 1.0, 0.1072], ["Si", 0.3333, 0.3333, 0.1072], ["Si", 0.5, 0.6667, 0.1072], ["Si", 0.5, 0.1667, 0.1072], ["Si", 0.6667, 0.5, 0.1072], ["Si", 0.8333, 0.8333, 0.1072], ["Si", 0.6667, 1.0, 0.1072], ["Si", 0.8333, 0.3333, 0.1072], ["Si", 0.0, 0.6667, 0.1072], ["Si", 0.0, 0.1667, 0.1072], ["C", 0.1667, 0.6667, 0.1206], ["C", 0.3333, 0.0, 0.1206], ["C", 0.1667, 0.1667, 0.1206], ["C", 0.3333, 0.5, 0.1206], ["C", 0.5, 0.8333, 0.1206], ["C", 0.5, 0.3333, 0.1206], ["C", 0.6667, 0.6667, 0.1206], ["C", 0.8333, 0.0, 0.1206], ["C", 0.6667, 0.1667, 0.1206], ["C", 0.8333, 0.5, 0.1206], ["C", 0.0, 0.8333, 0.1206], ["C", 0.0, 0.3333, 0.1206], ["Si", 0.1667, 0.6667, 0.1608], ["Si", 0.3333, 0.0, 0.1608], ["Si", 0.1667, 0.1667, 0.1608], ["Si", 0.3333, 0.5, 0.1608], ["Si", 0.5, 0.8333, 0.1608], ["Si", 0.5, 0.3333, 0.1608], ["Si", 0.6667, 0.6667, 0.1608], ["Si", 0.8333, 0.0, 0.1608], ["Si", 0.6667, 0.1667, 0.1608], ["Si", 0.8333, 0.5, 0.1608], ["Si", 0.0, 0.8333, 0.1608], ["Si", 0.0, 0.3333, 0.1608], ["C", 1.0, 0.5, 0.1741], ["C", 0.1667, 0.8333, 0.1741], ["C", 0.0, 0.0, 0.1741], ["C", 0.1667, 0.3333, 0.1741], ["C", 0.3333, 0.6667, 0.1741], ["C", 0.3333, 0.1667, 0.1741], ["C", 0.5, 0.5, 0.1741], ["C", 0.6667, 0.8333, 0.1741], ["C", 0.5, 1.0, 0.1741], ["C", 0.6667, 0.3333, 0.1741], ["C", 0.8333, 0.6667, 0.1741], ["C", 0.8333, 0.1667, 0.1741], ["Si", 1.0, 0.5, 0.2144], ["Si", 0.1667, 0.8333, 0.2144], ["Si", 0.0, 0.0, 0.2144], ["Si", 0.1667, 0.3333, 0.2144], ["Si", 0.3333, 0.6667, 0.2144], ["Si", 0.3333, 0.1667, 0.2144], ["Si", 0.5, 0.5, 0.2144], ["Si", 0.6667, 0.8333, 0.2144], ["Si", 0.5, 1.0, 0.2144], ["Si", 0.6667, 0.3333, 0.2144], ["Si", 0.8333, 0.6667, 0.2144], ["Si", 0.8333, 0.1667, 0.2144], ["C", 0.1667, 0.6667, 0.2278], ["C", 0.3333, 0.0, 0.2278], ["C", 0.1667, 0.1667, 0.2278], ["C", 0.3333, 0.5, 0.2278], ["C", 0.5, 0.8333, 0.2278], ["C", 0.5, 0.3333, 0.2278], ["C", 0.6667, 0.6667, 0.2278], ["C", 0.8333, 0.0, 0.2278], ["C", 0.6667, 0.1667, 0.2278], ["C", 0.8333, 0.5, 0.2278], ["C", 0.0, 0.8333, 0.2278], ["C", 0.0, 0.3333, 0.2278], ["H", 0.1667, 0.6667, 0.2506], ["H", 0.3333, 0.0, 0.2506], ["H", 0.1667, 0.1667, 0.2506], ["H", 0.3333, 0.5, 0.2506], ["H", 0.5, 0.8333, 0.2506], ["H", 0.5, 0.3333, 0.2506], ["H", 0.6667, 0.6667, 0.2506], ["H", 0.8333, 0.0, 0.2506], ["H", 0.6667, 0.1667, 0.2506], ["H", 0.8333, 0.5, 0.2506], ["H", 0.0, 0.8333, 0.2506], ["H", 0.0, 0.3333, 0.2506], ["B", 0.1544, 0.0631, 0.9505], ["B", 0.5044, 0.4346, 0.7292], ["O", 0.1712, 0.4633, 0.7237], ["O", 0.4942, 0.7815, 0.6861], ["O", 0.4927, 0.7912, 0.9235], ["O", 0.2271, 0.3174, 0.6951], ["O", 0.7874, 0.6456, 0.8752], ["O", 0.6793, 0.3304, 0.6779], ["O", 0.6639, 0.1496, 0.9242], ["O", 0.0056, 0.503, 0.8588], ["B", 0.1098, 0.3055, 0.7818], ["B", 0.2456, 0.9027, 0.8554], ["O", 0.224, 0.0052, 0.8662], ["B", 0.3302, 0.4041, 0.9494], ["O", 0.9455, 0.8544, 0.7074], ["O", 0.2755, 0.7156, 0.7123], ["B", 0.5619, 0.7634, 0.8488], ["O", 0.3657, 0.6941, 0.9661], ["O", 0.2767, 0.5763, 0.6722], ["O", 0.1402, 0.7945, 0.9647], ["Ca", 0.601, 0.9384, 0.7208], ["B", 0.3536, 0.7032, 0.6894], ["O", 0.0249, 0.0111, 0.9659], ["O", 0.516, 0.8183, 0.828], ["O", 0.542, 0.8557, 0.7663], ["O", 0.4863, 0.3594, 0.6582], ["O", 0.7094, 0.7894, 0.7253], ["B", 0.6566, 0.1875, 0.6813], ["O", 0.9823, 0.0561, 0.6792], ["O", 0.8397, 0.6736, 0.6187], ["O", 0.0119, 0.5314, 0.9653], ["B", 0.7766, 0.7467, 0.8608], ["O", 0.9859, 0.4643, 0.6144], ["O", 0.6361, 0.3518, 0.6183], ["O", 0.175, 0.2609, 0.7626], ["O", 0.3312, 0.8676, 0.655], ["O", 0.2302, 0.0929, 0.7418], ["B", 0.4423, 0.8948, 0.8252], ["O", 0.0361, 0.3905, 0.6576], ["O", 0.165, 0.8166, 0.6173], ["Ca", 0.5992, 0.6822, 0.7672], ["B", 0.9184, 0.0213, 0.8529], ["O", 0.1469, 0.042, 0.9227], ["O", 0.7503, 0.2327, 0.8778], ["O", 0.579, 0.453, 0.7534], ["O", 0.4971, 0.4784, 0.6167], ["Ca", 0.5472, 0.5345, 0.8984], ["O", 0.1626, 0.6229, 0.8194], ["O", 0.6285, 0.8175, 0.9652], ["B", 0.0839, 0.5046, 0.8015], ["O", 0.0472, 0.5934, 0.7349], ["O", 0.6288, 0.9801, 0.8878], ["O", 0.8045, 0.7251, 0.7868], ["B", 0.2325, 0.7601, 0.6352], ["O", 0.0096, 0.088, 0.729], ["Ca", 0.1762, 0.8607, 0.7334], ["Ca", 0.9845, 0.2583, 0.7001], ["O", 0.6597, 0.7195, 0.8432], ["Ca", 0.8665, 0.8654, 0.6457], ["B", 0.061, 0.6615, 0.9498], ["B", 0.9827, 0.9987, 0.7048], ["O", 0.3342, 0.3915, 0.9214], ["O", 0.1266, 0.7591, 0.8563], ["B", 0.9408, 0.8339, 0.782], ["O", 0.512, 0.3494, 0.7078], ["O", 0.8773, 0.2097, 0.6198], ["O", 0.6767, 0.3604, 0.9669], ["B", 0.4817, 0.9372, 0.772], ["Ca", 0.0352, 0.838, 0.8962], ["O", 0.8814, 0.8921, 0.8669], ["B", 0.137, 0.1397, 0.7454], ["Ca", 0.1908, 0.21, 0.6505], ["O", 0.5097, 0.018, 0.6203], ["O", 0.5337, 0.0265, 0.9657], ["Ca", 0.8754, 0.5653, 0.7685], ["O", 0.8523, 0.0066, 0.8261], ["O", 0.9827, 0.9832, 0.7862], ["B", 0.782, 0.7674, 0.7045], ["B", 0.0969, 0.6252, 0.8451], ["O", 0.1643, 0.4484, 0.7879], ["O", 0.0378, 0.0278, 0.6187], ["B", 0.1597, 0.5876, 0.7248], ["B", 0.5441, 0.8428, 0.8971], ["B", 0.5567, 0.3467, 0.6811], ["O", 0.7964, 0.6238, 0.9658], ["O", 0.3677, 0.2146, 0.618], ["B", 0.4963, 0.7707, 0.952], ["O", 0.4115, 0.4926, 0.727], ["O", 0.3782, 0.9179, 0.8478], ["B", 0.0051, 0.3471, 0.6263], ["O", 0.7324, 0.6903, 0.68], ["O", 0.6879, 0.4822, 0.9243], ["Ca", 0.2181, 0.1998, 0.8877], ["O", 0.7442, 0.1624, 0.6976], ["O", 0.4464, 0.9606, 0.7997], ["O", 0.2888, 0.1372, 0.965], ["O", 0.043, 0.8065, 0.7716], ["B", 0.5017, 0.349, 0.6273], ["O", 0.9915, 0.2051, 0.7977], ["O", 0.7958, 0.1574, 0.965], ["O", 0.1398, 0.3472, 0.6171], ["B", 0.457, 0.9867, 0.6475], ["B", 0.7177, 0.4887, 0.9516], ["Ca", 0.4313, 0.196, 0.7689], ["B", 0.2751, 0.4234, 0.7139], ["B", 0.1428, 0.5376, 0.6608], ["O", 0.3095, 0.6913, 0.6193], ["B", 0.9404, 0.0582, 0.8025], ["O", 0.0293, 0.6574, 0.9224], ["O", 0.6646, 0.8224, 0.6204], ["Ca", 0.9003, 0.2769, 0.8403], ["Ca", 0.5198, 0.6461, 0.652], ["Ca", 0.8524, 0.516, 0.6464], ["O", 0.4535, 0.0089, 0.7507], ["B", 0.4435, 0.33, 0.8372], ["O", 0.1126, 0.6427, 0.6539], ["O", 0.5095, 0.7345, 0.877], ["O", 0.4627, 0.4806, 0.9651], ["O", 0.4537, 0.2945, 0.8123], ["B", 0.6643, 0.1116, 0.9516], ["O", 0.4298, 0.3664, 0.8622], ["O", 0.2, 0.3483, 0.965], ["O", 0.0085, 0.1516, 0.8633], ["B", 0.6827, 0.1244, 0.8963], ["O", 0.9399, 0.4415, 0.7985], ["O", 0.5304, 0.078, 0.6701], ["Ca", 0.8518, 0.472, 0.8951]]}, "structure_after_r2scan": {"lattice_angstrom": [[9.228, 5.328, 0.0], [-9.228, 5.328, 0.0], [0.0, 0.0, 46.973]], "sites_fractional": [["Si", 0.9966, 0.4945, 0.5806], ["Si", 0.1656, 0.8308, 0.5835], ["Si", 0.0059, 0.0035, 0.5849], ["Si", 0.1638, 0.3362, 0.5826], ["Si", 0.3277, 0.6713, 0.5834], ["Si", 0.3386, 0.1722, 0.5827], ["Si", 0.5014, 0.4974, 0.5817], ["Si", 0.6661, 0.8317, 0.5852], ["Si", 0.5021, 0.0023, 0.5848], ["Si", 0.6644, 0.3363, 0.5827], ["Si", 0.8351, 0.6686, 0.5841], ["Si", 0.8392, 0.1708, 0.5846], ["C", 0.1628, 0.665, 0.569], ["C", 0.3344, 0.0013, 0.5713], ["C", 0.1702, 0.1711, 0.5707], ["C", 0.3342, 0.5041, 0.5714], ["C", 0.5, 0.8351, 0.5712], ["C", 0.5006, 0.3337, 0.5678], ["C", 0.667, 0.6669, 0.5703], ["C", 0.8345, 0.0006, 0.572], ["C", 0.6691, 0.169, 0.5718], ["C", 0.8324, 0.5008, 0.5699], ["C", 0.0019, 0.8356, 0.5705], ["C", 0.9998, 0.3315, 0.5678], ["Si", 0.1659, 0.6664, 0.5294], ["Si", 0.3335, 0.0002, 0.5303], ["Si", 0.167, 0.1672, 0.5301], ["Si", 0.3334, 0.501, 0.5301], ["Si", 0.5002, 0.8338, 0.5304], ["Si", 0.5002, 0.3333, 0.5288], ["Si", 0.667, 0.6669, 0.5301], ["Si", 0.8334, 0.0, 0.5308], ["Si", 0.6674, 0.1669, 0.5305], ["Si", 0.8328, 0.5002, 0.5297], ["Si", 0.0002, 0.8337, 0.5303], ["Si", 0.9997, 0.3322, 0.5288], ["C", 0.1667, 0.5, 0.5165], ["C", 0.3333, 0.8333, 0.5165], ["C", 0.1667, 1.0, 0.5165], ["C", 0.3333, 0.3333, 0.5165], ["C", 0.5, 0.6667, 0.5165], ["C", 0.5, 0.1667, 0.5165], ["C", 0.6667, 0.5, 0.5165], ["C", 0.8333, 0.8333, 0.5165], ["C", 0.6667, 1.0, 0.5165], ["C", 0.8333, 0.3333, 0.5165], ["C", 0.0, 0.6667, 0.5165], ["C", 0.0, 0.1667, 0.5165], ["Si", 0.1667, 0.5, 0.4762], ["Si", 0.3333, 0.8333, 0.4762], ["Si", 0.1667, 1.0, 0.4762], ["Si", 0.3333, 0.3333, 0.4762], ["Si", 0.5, 0.6667, 0.4762], ["Si", 0.5, 0.1667, 0.4762], ["Si", 0.6667, 0.5, 0.4762], ["Si", 0.8333, 0.8333, 0.4762], ["Si", 0.6667, 1.0, 0.4762], ["Si", 0.8333, 0.3333, 0.4762], ["Si", 0.0, 0.6667, 0.4762], ["Si", 0.0, 0.1667, 0.4762], ["C", 0.1667, 0.6667, 0.4628], ["C", 0.3333, 0.0, 0.4628], ["C", 0.1667, 0.1667, 0.4628], ["C", 0.3333, 0.5, 0.4628], ["C", 0.5, 0.8333, 0.4628], ["C", 0.5, 0.3333, 0.4628], ["C", 0.6667, 0.6667, 0.4628], ["C", 0.8333, 0.0, 0.4628], ["C", 0.6667, 0.1667, 0.4628], ["C", 0.8333, 0.5, 0.4628], ["C", 0.0, 0.8333, 0.4628], ["C", 0.0, 0.3333, 0.4628], ["Si", 0.1667, 0.6667, 0.4226], ["Si", 0.3333, 0.0, 0.4226], ["Si", 0.1667, 0.1667, 0.4226], ["Si", 0.3333, 0.5, 0.4226], ["Si", 0.5, 0.8333, 0.4226], ["Si", 0.5, 0.3333, 0.4226], ["Si", 0.6667, 0.6667, 0.4226], ["Si", 0.8333, 0.0, 0.4226], ["Si", 0.6667, 0.1667, 0.4226], ["Si", 0.8333, 0.5, 0.4226], ["Si", 0.0, 0.8333, 0.4226], ["Si", 0.0, 0.3333, 0.4226], ["C", 1.0, 0.5, 0.4093], ["C", 0.1667, 0.8333, 0.4093], ["C", 0.0, 0.0, 0.4093], ["C", 0.1667, 0.3333, 0.4093], ["C", 0.3333, 0.6667, 0.4093], ["C", 0.3333, 0.1667, 0.4093], ["C", 0.5, 0.5, 0.4093], ["C", 0.6667, 0.8333, 0.4093], ["C", 0.5, 1.0, 0.4093], ["C", 0.6667, 0.3333, 0.4093], ["C", 0.8333, 0.6667, 0.4093], ["C", 0.8333, 0.1667, 0.4093], ["Si", 1.0, 0.5, 0.369], ["Si", 0.1667, 0.8333, 0.369], ["Si", 0.0, 0.0, 0.369], ["Si", 0.1667, 0.3333, 0.369], ["Si", 0.3333, 0.6667, 0.369], ["Si", 0.3333, 0.1667, 0.369], ["Si", 0.5, 0.5, 0.369], ["Si", 0.6667, 0.8333, 0.369], ["Si", 0.5, 1.0, 0.369], ["Si", 0.6667, 0.3333, 0.369], ["Si", 0.8333, 0.6667, 0.369], ["Si", 0.8333, 0.1667, 0.369], ["C", 0.1667, 0.6667, 0.3556], ["C", 0.3333, 0.0, 0.3556], ["C", 0.1667, 0.1667, 0.3556], ["C", 0.3333, 0.5, 0.3556], ["C", 0.5, 0.8333, 0.3556], ["C", 0.5, 0.3333, 0.3556], ["C", 0.6667, 0.6667, 0.3556], ["C", 0.8333, 0.0, 0.3556], ["C", 0.6667, 0.1667, 0.3556], ["C", 0.8333, 0.5, 0.3556], ["C", 0.0, 0.8333, 0.3556], ["C", 0.0, 0.3333, 0.3556], ["H", 0.1667, 0.6667, 0.3328], ["H", 0.3333, 0.0, 0.3328], ["H", 0.1667, 0.1667, 0.3328], ["H", 0.3333, 0.5, 0.3328], ["H", 0.5, 0.8333, 0.3328], ["H", 0.5, 0.3333, 0.3328], ["H", 0.6667, 0.6667, 0.3328], ["H", 0.8333, 0.0, 0.3328], ["H", 0.6667, 0.1667, 0.3328], ["H", 0.8333, 0.5, 0.3328], ["H", 0.0, 0.8333, 0.3328], ["H", 0.0, 0.3333, 0.3328], ["Si", 0.0023, 0.5019, 0.0003], ["Si", 0.1619, 0.8234, 0.9995], ["Si", 0.0027, 0.9997, 0.9999], ["Si", 0.1724, 0.3348, 0.9989], ["Si", 0.3387, 0.6707, 0.0009], ["Si", 0.3248, 0.1586, 0.9995], ["Si", 0.4927, 0.4944, 0.9997], ["Si", 0.6609, 0.8289, 1.0], ["Si", 0.504, 0.0036, 0.0007], ["Si", 0.6681, 0.3359, 0.0017], ["Si", 0.827, 0.6577, 0.0001], ["Si", 0.8276, 0.1638, 0.9994], ["C", 0.1695, 0.6646, 0.014], ["C", 0.3306, 0.9946, 0.012], ["C", 0.1654, 0.1668, 0.014], ["C", 0.3328, 0.5013, 0.0138], ["C", 0.5016, 0.8366, 0.0144], ["C", 0.495, 0.3284, 0.0126], ["C", 0.6622, 0.6624, 0.0126], ["C", 0.8319, 0.9971, 0.0115], ["C", 0.667, 0.1691, 0.0144], ["C", 0.8355, 0.4992, 0.0148], ["C", 0.9964, 0.8286, 0.0124], ["C", 1.0, 0.3308, 0.0108], ["Si", 0.1674, 0.6664, 0.0538], ["Si", 0.3326, 0.9987, 0.0531], ["Si", 0.1666, 0.1671, 0.0536], ["Si", 0.3331, 0.5001, 0.0537], ["Si", 0.5002, 0.834, 0.054], ["Si", 0.4983, 0.3321, 0.0533], ["Si", 0.6655, 0.6657, 0.0533], ["Si", 0.833, 0.9993, 0.0529], ["Si", 0.6668, 0.1673, 0.054], ["Si", 0.8341, 0.5001, 0.0541], ["Si", 0.9991, 0.8321, 0.0531], ["Si", 0.0001, 0.3327, 0.0527], ["C", 0.1667, 0.5, 0.0669], ["C", 0.3333, 0.8333, 0.0669], ["C", 0.1667, 1.0, 0.0669], ["C", 0.3333, 0.3333, 0.0669], ["C", 0.5, 0.6667, 0.0669], ["C", 0.5, 0.1667, 0.0669], ["C", 0.6667, 0.5, 0.0669], ["C", 0.8333, 0.8333, 0.0669], ["C", 0.6667, 1.0, 0.0669], ["C", 0.8333, 0.3333, 0.0669], ["C", 0.0, 0.6667, 0.0669], ["C", 0.0, 0.1667, 0.0669], ["Si", 0.1667, 0.5, 0.1072], ["Si", 0.3333, 0.8333, 0.1072], ["Si", 0.1667, 1.0, 0.1072], ["Si", 0.3333, 0.3333, 0.1072], ["Si", 0.5, 0.6667, 0.1072], ["Si", 0.5, 0.1667, 0.1072], ["Si", 0.6667, 0.5, 0.1072], ["Si", 0.8333, 0.8333, 0.1072], ["Si", 0.6667, 1.0, 0.1072], ["Si", 0.8333, 0.3333, 0.1072], ["Si", 0.0, 0.6667, 0.1072], ["Si", 0.0, 0.1667, 0.1072], ["C", 0.1667, 0.6667, 0.1206], ["C", 0.3333, 0.0, 0.1206], ["C", 0.1667, 0.1667, 0.1206], ["C", 0.3333, 0.5, 0.1206], ["C", 0.5, 0.8333, 0.1206], ["C", 0.5, 0.3333, 0.1206], ["C", 0.6667, 0.6667, 0.1206], ["C", 0.8333, 0.0, 0.1206], ["C", 0.6667, 0.1667, 0.1206], ["C", 0.8333, 0.5, 0.1206], ["C", 0.0, 0.8333, 0.1206], ["C", 0.0, 0.3333, 0.1206], ["Si", 0.1667, 0.6667, 0.1608], ["Si", 0.3333, 0.0, 0.1608], ["Si", 0.1667, 0.1667, 0.1608], ["Si", 0.3333, 0.5, 0.1608], ["Si", 0.5, 0.8333, 0.1608], ["Si", 0.5, 0.3333, 0.1608], ["Si", 0.6667, 0.6667, 0.1608], ["Si", 0.8333, 0.0, 0.1608], ["Si", 0.6667, 0.1667, 0.1608], ["Si", 0.8333, 0.5, 0.1608], ["Si", 0.0, 0.8333, 0.1608], ["Si", 0.0, 0.3333, 0.1608], ["C", 1.0, 0.5, 0.1741], ["C", 0.1667, 0.8333, 0.1741], ["C", 0.0, 0.0, 0.1741], ["C", 0.1667, 0.3333, 0.1741], ["C", 0.3333, 0.6667, 0.1741], ["C", 0.3333, 0.1667, 0.1741], ["C", 0.5, 0.5, 0.1741], ["C", 0.6667, 0.8333, 0.1741], ["C", 0.5, 1.0, 0.1741], ["C", 0.6667, 0.3333, 0.1741], ["C", 0.8333, 0.6667, 0.1741], ["C", 0.8333, 0.1667, 0.1741], ["Si", 1.0, 0.5, 0.2144], ["Si", 0.1667, 0.8333, 0.2144], ["Si", 0.0, 0.0, 0.2144], ["Si", 0.1667, 0.3333, 0.2144], ["Si", 0.3333, 0.6667, 0.2144], ["Si", 0.3333, 0.1667, 0.2144], ["Si", 0.5, 0.5, 0.2144], ["Si", 0.6667, 0.8333, 0.2144], ["Si", 0.5, 1.0, 0.2144], ["Si", 0.6667, 0.3333, 0.2144], ["Si", 0.8333, 0.6667, 0.2144], ["Si", 0.8333, 0.1667, 0.2144], ["C", 0.1667, 0.6667, 0.2278], ["C", 0.3333, 0.0, 0.2278], ["C", 0.1667, 0.1667, 0.2278], ["C", 0.3333, 0.5, 0.2278], ["C", 0.5, 0.8333, 0.2278], ["C", 0.5, 0.3333, 0.2278], ["C", 0.6667, 0.6667, 0.2278], ["C", 0.8333, 0.0, 0.2278], ["C", 0.6667, 0.1667, 0.2278], ["C", 0.8333, 0.5, 0.2278], ["C", 0.0, 0.8333, 0.2278], ["C", 0.0, 0.3333, 0.2278], ["H", 0.1667, 0.6667, 0.2506], ["H", 0.3333, 0.0, 0.2506], ["H", 0.1667, 0.1667, 0.2506], ["H", 0.3333, 0.5, 0.2506], ["H", 0.5, 0.8333, 0.2506], ["H", 0.5, 0.3333, 0.2506], ["H", 0.6667, 0.6667, 0.2506], ["H", 0.8333, 0.0, 0.2506], ["H", 0.6667, 0.1667, 0.2506], ["H", 0.8333, 0.5, 0.2506], ["H", 0.0, 0.8333, 0.2506], ["H", 0.0, 0.3333, 0.2506], ["B", 0.1575, 0.0573, 0.9506], ["B", 0.5103, 0.3794, 0.7288], ["O", 0.1938, 0.4341, 0.7256], ["O", 0.4992, 0.7397, 0.686], ["O", 0.4964, 0.7848, 0.9231], ["O", 0.2404, 0.298, 0.6924], ["O", 0.8209, 0.6267, 0.875], ["O", 0.6821, 0.2954, 0.6747], ["O", 0.6591, 0.1315, 0.9237], ["O", 0.0398, 0.4881, 0.8616], ["B", 0.1367, 0.2813, 0.7849], ["B", 0.2804, 0.8887, 0.8564], ["O", 0.2607, 0.9923, 0.8674], ["B", 0.3369, 0.3995, 0.9492], ["O", 0.993, 0.8477, 0.7126], ["O", 0.2922, 0.6856, 0.715], ["B", 0.5907, 0.7466, 0.8501], ["O", 0.3669, 0.6925, 0.9658], ["O", 0.2681, 0.5548, 0.6724], ["O", 0.1432, 0.7911, 0.9649], ["Ca", 0.6234, 0.9086, 0.7184], ["B", 0.359, 0.6704, 0.6908], ["O", 0.0275, 0.0087, 0.9654], ["O", 0.5439, 0.7966, 0.8285], ["O", 0.5576, 0.8136, 0.7638], ["O", 0.4968, 0.3443, 0.6582], ["O", 0.7418, 0.7632, 0.7212], ["B", 0.6742, 0.1625, 0.6818], ["O", 0.9851, 0.0262, 0.6826], ["O", 0.8388, 0.6692, 0.6183], ["O", 0.0151, 0.5269, 0.9658], ["B", 0.8058, 0.7276, 0.8618], ["O", 0.9824, 0.4579, 0.6148], ["O", 0.6393, 0.3474, 0.6175], ["O", 0.2083, 0.2382, 0.7672], ["O", 0.3425, 0.8548, 0.6549], ["O", 0.2575, 0.0679, 0.746], ["B", 0.4677, 0.8689, 0.8246], ["O", 0.0267, 0.3797, 0.6585], ["O", 0.1721, 0.8147, 0.6179], ["Ca", 0.615, 0.6401, 0.7613], ["B", 0.945, 0.0014, 0.8534], ["O", 0.153, 0.0309, 0.9229], ["O", 0.7784, 0.222, 0.8796], ["O", 0.5834, 0.3962, 0.7531], ["O", 0.4958, 0.4685, 0.6169], ["Ca", 0.5648, 0.5199, 0.8993], ["O", 0.1971, 0.6043, 0.8222], ["O", 0.63, 0.8153, 0.9651], ["B", 0.1174, 0.4837, 0.805], ["O", 0.0702, 0.5617, 0.7395], ["O", 0.658, 0.9697, 0.8887], ["O", 0.8178, 0.6948, 0.7835], ["B", 0.2352, 0.7527, 0.6354], ["O", 0.0507, 0.0841, 0.7308], ["Ca", 0.198, 0.8356, 0.7366], ["Ca", 0.9998, 0.2389, 0.7007], ["O", 0.6861, 0.6993, 0.8451], ["Ca", 0.8541, 0.8477, 0.6462], ["B", 0.0728, 0.6572, 0.9504], ["B", 0.0122, 0.9847, 0.7081], ["O", 0.3453, 0.3824, 0.9211], ["O", 0.1631, 0.7449, 0.8582], ["B", 0.9557, 0.8059, 0.7821], ["O", 0.5141, 0.2953, 0.7069], ["O", 0.8744, 0.2024, 0.6195], ["O", 0.6802, 0.3557, 0.9671], ["B", 0.4966, 0.8937, 0.77], ["Ca", 0.0669, 0.8288, 0.8967], ["O", 0.9097, 0.874, 0.8678], ["B", 0.1687, 0.1204, 0.749], ["Ca", 0.1887, 0.1862, 0.6487], ["O", 0.5133, 0.0113, 0.6198], ["O", 0.5324, 0.0225, 0.9659], ["Ca", 0.9025, 0.5384, 0.7725], ["O", 0.8736, 0.9819, 0.8272], ["O", 0.9914, 0.9539, 0.7859], ["B", 0.8364, 0.7466, 0.7048], ["B", 0.1316, 0.6092, 0.8478], ["O", 0.195, 0.4237, 0.7921], ["O", 0.0257, 0.0134, 0.6191], ["B", 0.1807, 0.5572, 0.7279], ["B", 0.5649, 0.8334, 0.8978], ["B", 0.5615, 0.3122, 0.6795], ["O", 0.8009, 0.6203, 0.9657], ["O", 0.3696, 0.2062, 0.6177], ["B", 0.4981, 0.767, 0.952], ["O", 0.4268, 0.4488, 0.7266], ["O", 0.4106, 0.9052, 0.8466], ["B", 0.9997, 0.3396, 0.6266], ["O", 0.8131, 0.6672, 0.681], ["O", 0.7102, 0.4774, 0.924], ["Ca", 0.2465, 0.1876, 0.8886], ["O", 0.7616, 0.1499, 0.7005], ["O", 0.4641, 0.9213, 0.7979], ["O", 0.2913, 0.1343, 0.965], ["O", 0.0647, 0.7805, 0.7756], ["B", 0.5058, 0.3402, 0.6272], ["O", 0.0101, 0.1799, 0.7984], ["O", 0.7953, 0.1531, 0.9648], ["O", 0.1378, 0.3412, 0.6178], ["B", 0.4716, 0.97, 0.6472], ["B", 0.729, 0.4846, 0.952], ["Ca", 0.4591, 0.154, 0.7727], ["B", 0.2921, 0.3925, 0.7133], ["B", 0.136, 0.5247, 0.6613], ["O", 0.3098, 0.681, 0.6186], ["B", 0.9565, 0.0321, 0.803], ["O", 0.0542, 0.6504, 0.9224], ["O", 0.6598, 0.8173, 0.6197], ["Ca", 0.9304, 0.2613, 0.8433], ["Ca", 0.4759, 0.637, 0.6429], ["Ca", 0.8522, 0.5194, 0.6486], ["O", 0.4655, 0.9652, 0.7493], ["B", 0.4912, 0.301, 0.8401], ["O", 0.1166, 0.6362, 0.6539], ["O", 0.5391, 0.7243, 0.8783], ["O", 0.4687, 0.4795, 0.9646], ["O", 0.5142, 0.2613, 0.8166], ["B", 0.6628, 0.1038, 0.9517], ["O", 0.4653, 0.3438, 0.8634], ["O", 0.206, 0.3466, 0.9643], ["O", 0.039, 0.133, 0.8628], ["B", 0.7014, 0.1121, 0.8973], ["O", 0.9731, 0.4209, 0.8023], ["O", 0.5616, 0.0389, 0.6701], ["Ca", 0.8785, 0.4609, 0.8971]]}, "definitions": "The barrier for holes is the channel's valence edge less the insulator's, and that for electrons is the insulator's conduction edge less the channel's. By our own rule, the glass's valence edge passes over one filled level for every 20 anions, which in oxides usually puts it 0.2 to 0.7 eV under the highest, and with nitrogen can put it further. Its conduction edge passes over up to as many empty levels that are spread over fewer than ten atoms.", "run_times": ["r²SCAN and HSE06 on the channel's crystal (8 atoms): 8 s on 16 vCPUs (Intel Xeon).", "melt, quench and vibrations of the glass with PET-MAD, 6 runs (127 atoms): 3,410 to 4,682 s each on 4 vCPUs (AMD EPYC).", "r²SCAN relaxation of the glass in the DFT code, 6 runs (127 atoms): 253 to 1,077 s each on 16 vCPUs (AMD EPYC, Intel Xeon).", "levels of the glass in the DFT code, once with HSE06 and twice with dielectric-dependent PBE0, 6 runs (127 atoms): 277 to 637 s each on 16 vCPUs (AMD EPYC, Intel Xeon).", "melt and quench of the insulator on the channel with PET-MAD, 10 runs (295 atoms): 788 to 1,996 s each on 16 vCPUs (AMD EPYC, Intel Xeon).", "r²SCAN relaxation of the stack in the DFT code, 10 runs (391 atoms): 202 to 588 s each on 16 vCPUs (AMD EPYC, Intel Xeon)."]}